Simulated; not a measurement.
{"formula": "BaSr3Zn4", "space_group": "P4/mmm", "property": "optical response and colour of a metal", "method": {"name": "r²SCAN", "program": "dft", "known_error": "In our tests on 21 metals, its reflectance near 633 nm missed the measured one by 4 percentage points in the median, but by 19 to 28 in copper, TiN and AuAl₂, and in an earlier test by 38 in VN."}, "notes": ["The spectrum is that of independent particles, without local fields or spin–orbit coupling. The free electrons' damping isn't calculated, but taken as 0.1 eV. The transitions between bands are smeared by 0.1 eV, and their lifetimes, which would smooth peaks and dips, are left out.", "A reflectance is a flat surface's at normal incidence, and the colour is that of its mirror reflection in daylight. They and ε are means over polarisations. The film is free-standing and has that mean ε, and the sunlight is AM1.5G. The sphere is far smaller than the wavelength, and a value for a range is a mean over photon energy.", "The lowest plasmon is taken as the first energy at which ε₁ rises through zero with an ε₂ under 2, or under 5 if that zero is sharp. The strongest peak of energy loss can lie far higher. Over 8 eV ε₁ often grazes zero, so the plasmon can be many eV wide, and another zero could have counted. Its energy hasn't been tested against measurement."], "values": {"unscreened_plasma_energy_of_free_electrons_eV": 4.22, "least_unscreened_plasma_energy_over_polarisations_eV": 4.04, "polarisation_of_plasmon_and_onset": "none, as they are those of the mean ε", "lowest_plasmon_eV": 9.19, "interband_onset_eV": null, "reflectance_percent": {"450 nm": 64, "550 nm": 63, "633 nm": 62, "650 nm": 62}, "permittivity_at_633_nm": {"ε1": -7.9, "ε2": 12}, "interband_ε2": {"0.5 eV": 68, "0.75 eV": 45, "1 eV": 23, "1.25 eV": 13, "1.5 eV": 11, "2 eV": 11, "3 eV": 3.6, "5 eV": 3.5}, "plasmonic_quality_−ε1/ε2_at_633_nm": 0.66, "colour_CIELAB": {"L*": 83, "a*": 0, "b*": 0, "C*": 0}, "sunlight_absorbed_by_an_opaque_piece_percent": 32, "daylight_through_a_10_nm_film_percent": 39, "width_of_hyperbolic_range_eV": 0.0, "absorption_of_a_small_sphere_in_water_um2_per_um3": {"400 to 700 nm": 38, "700 to 1350 nm": 7.0}, "mean_interband_ε2_from_800_to_2500_nm": 29}, "structure": {"cell": {"a": 5.581, "c": 7.827}, "sites": [["Ba", "1a", 0, 0, 0], ["Sr", "1b", 0, 0, 0.5], ["Sr", "1c", 0.5, 0.5, 0], ["Sr", "1d", 0.5, 0.5, 0.5], ["Zn", "4i", 0, 0.5, 0.2594]], "relaxed_in": "r²SCAN", "starting_structure": "a calculated one from the Alexandria database"}, "ground_state": {"method": "r²SCAN", "program": "dft", "energy_above_hull_meV_per_atom": 43, "magnetic_order": "none"}, "notes_on_the_results": {"notes": ["The free electrons' plasma energy is 4.22 eV (4.3 across c and 4.0 along c). With the transitions between bands, the lowest plasmon lies at 9.19 eV, where the mean ε₁ rises through zero and ε₂, with the free electrons' part, is 0.58.", "Up to 8 eV, the mean ε₂ of the transitions between bands has a local peak of 5.3 at 4.6 eV. It is already over 1 at 0.3 eV, the lowest energy that is looked at, so no onset is given. A clear window, in which it stays under 1 just above the plasmon, is looked for only where the plasmon lies under 5 eV.", "Between 0.5 and 5 eV, a small sphere of it in water absorbs with its most prominent peak at 3.20 eV, where its cross-section for each volume is 111 μm² per μm³ and ε is −2.9 + 2.9i. By 5 eV that cross-section has risen further, to 141. The sphere's plasmon needs ε₁ near −3.5 and a small ε₂.", "From 3.56 eV to 3.76 eV, ε₁ is negative for one polarisation and positive for another. But to count as hyperbolic it has to be larger in size than ε₂ in both, and no such range is 0.05 eV wide. Within that stretch it comes nearest at 3.64 eV, where ε is −0.35 + 3.9i across c and 0.20 + 4.3i along c."]}, "run_times": {"this_property": ["r²SCAN single point with independent-particle optics (8 atoms, 256 k-points, 131 bands, k·p interpolation between the k-points): 70 s on 4 vCPUs (AMD EPYC)."]}}